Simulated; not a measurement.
{"formula": "LaY2ScO", "space_group": "P4/mmm", "property": "plasma frequency and Fermi velocity", "method": {"name": "r²SCAN", "program": "The DFT code and BoltzTraP2 26.3.1", "known_error": "In our tests on 28 metals, its plasma frequencies missed the measured ones by 13% in the median and were mostly too high, most of all in the magnets Fe and FeSn, at 1.7 and 2.6 times the measured."}, "notes": ["BoltzTraP2 interpolated the bands from 960 irreducible k-points. The sums over the Fermi surface are at 300 K, without spin–orbit coupling, averaged over magnetic domains. The plasma frequency is Drude's, unscreened. All electrons are taken to have one mean free path λ, which isn't calculated. Correlations that make electrons heavier are left out.", "These are the figures of the magnetic order that is given, and can change much with that order.", "The remaining notes are on the crystal's structure and ground state.", "r²SCAN can give a metal moments that are too large, or that the real one lacks, and can choose the wrong order."], "caution": "The crystal's structure or ground state is in some doubt; see the notes after the results.", "values": {"plasma_frequency_eV": 2.48, "rms_fermi_velocity_1e5_m_per_s": 2.53, "resistivity_times_mean_free_path_1e-16_ohm_m2": 22.3, "lowest_plasma_frequency_eV": 2.11, "highest_plasma_frequency_eV": 2.65, "resistivity_times_mean_free_path_along_best_axis_1e-16_ohm_m2": 20.0, "resistivity_times_mean_free_path_along_worst_axis_1e-16_ohm_m2": 29.2}, "structure": {"cell": {"a": 4.801, "c": 5.322}, "sites": [["La", "1a", 0, 0, 0], ["Y", "2e", 0, 0.5, 0.5], ["Sc", "1c", 0.5, 0.5, 0], ["O", "1b", 0, 0, 0.5]], "relaxed_in": "r²SCAN", "starting_structure": "a calculated one from the Alexandria database"}, "ground_state": {"method": "r²SCAN", "program": "dft", "energy_above_hull_meV_per_atom": 82, "magnetic_order": "antiferromagnetic"}, "notes_on_the_results": {"notes": ["The plasma frequency is 2.65 eV in the ab plane and 2.11 along c, with a root mean square of 2.48. On their own k-mesh, these sums have 0.91 states per eV and atom at the Fermi level.", "The resistivity times λ is 20.0 × 10⁻¹⁶ Ω m² in the ab plane and 29.2 along c, with a harmonic mean of 22.3.", "The remaining notes are on the crystal's structure and ground state.", "In its magnetic order, a distortion strains the crystal by up to 1.1%, which is averaged out in the structure that is given."]}, "run_times": {"this_property": ["r²SCAN single point with band energies, 7 runs (10 atoms, 384 k-points, spin-polarised): from 37 s (bands at 63 k-points) to 2.3 min (bands at 960 k-points) on 16 vCPUs, summing to 8.7 min.", "BoltzTraP2, band interpolation and Boltzmann transport, 4 runs (10 atoms, 16 bands): from 3 s (63 irreducible k-points) to 7 s (960 irreducible k-points) on 4 vCPUs (AMD EPYC), summing to 18 s.", "Together these used 2.3 vCPU-hours."]}}